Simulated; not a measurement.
{"formula": "In3Ga5", "space_group": "P4/mmm", "property": "relaxed structure and formation energy", "method": {"name": "r²SCAN", "program": "dft", "known_error": "On alloys and other crystals with few anions or none in our tests, it missed measured formation enthalpies by 0.05 eV per atom and volumes by 1.5% on average. Its competing phases and elements may have used any of our builds. Put on one zero, their energies agreed within 0.13 meV per atom in nine of ten, but about one magnetic run in fifty ended in another state."}, "notes": ["A learned potential took the relaxation's first steps, and DFT finished it. No distortion of lower symmetry was looked for, except any that an order of spins or orbitals brings, so the crystal may be unstable against one.", "The hull is built from a list of measured and predicted phases of these elements, in the same method. Most of those were relaxed by a learned potential and then loosely by DFT, which in a few left the potential's cell as it was.", "The states at the Fermi level are averaged over about 0.1 eV.", "A label such as In1 counts that element's sites, in the structure's order.", "The formation energy is relative to tetragonal In and α-Ga."], "caution": "Some of these results are doubtful; see the notes after them.", "values": {"formation_energy_eV_per_atom": 0.107, "energy_above_hull_meV_per_atom": 107, "cohesive_energy_eV_per_atom": 2.57, "band_gap_eV": 0.0, "states_at_fermi_level_per_eV_per_atom": 0.42, "unenhanced_sommerfeld_coefficient_mJ_per_K2_per_mol_of_atoms": 1.0, "density_g_per_cm3": 6.82, "volume_Å3_per_atom": 21.1, "magnetic_order": "none", "dimensions_of_bonding": 3, "is_polar": false, "nearest_neighbours_Å": {"Ga–Ga": 2.88, "In–In": 3.15}, "neighbours": {"In1": "12 In (4 at 3.15 and 8 at 3.42 Å) [cuboctahedron]", "In2": "8 In (4 at 3.15 and 4 at 3.42 Å) and 4 Ga at 3.16 Å [cuboctahedron]", "Ga1": "12 Ga (8 at 2.88 and 4 at 3.15 Å) [cuboctahedron]", "Ga2": "8 Ga (4 at 2.89 and 4 at 3.15 Å) and 4 In at 3.16 Å [cuboctahedron]", "Ga3": "12 Ga (4 at 2.88, 4 at 2.89 and 4 at 3.15 Å) [cuboctahedron]"}, "lowest_mixture_of_other_formulas": [{"formula": "Ga", "share_of_atoms": 0.625}, {"formula": "In", "share_of_atoms": 0.375}], "energy_above_that_mixture_meV_per_atom": 107}, "structure": {"cell": {"a": 3.153, "c": 16.977}, "sites": [["In", "1a", 0, 0, 0], ["In", "2h", 0.5, 0.5, 0.1528], ["Ga", "1b", 0, 0, 0.5], ["Ga", "2g", 0, 0, 0.2847], ["Ga", "2h", 0.5, 0.5, 0.3928]], "relaxed_in": "r²SCAN", "before_relaxation": {"source": "a calculated one from the Alexandria database", "space_group": "Cmmm", "cell": {"a": 4.387, "b": 4.729, "c": 16.998}, "sites": [["In", "2a", 0, 0, 0], ["In", "4l", 0, 0.5, 0.154], ["Ga", "2d", 0, 0, 0.5], ["Ga", "4k", 0, 0, 0.2874], ["Ga", "4l", 0, 0.5, 0.393]]}}, "notes_on_the_results": {"notes": ["In a separate calculation of its elastic constants at 0 K, a strain lowered the structure's energy, so it came out mechanically unstable. These values are for it undistorted.", "The crystal's relaxation began in space group Cmmm with 8 atoms in the primitive cell, and ended within 0.03 Å of the higher symmetry of space group P4/mmm.", "Another structure of this formula, one from Alexandria in space group Cmmm, is level with the crystal, and has nearly the same volume.", "No moments survive from a start with parallel spins."]}, "run_times": {"relaxation_and_ground_state": ["The learned potential PET-MAD, first guess at the structure, which DFT may not use (8 atoms): 11 s on 4 vCPUs (AMD EPYC).", "r²SCAN single point, 3 runs (8 atoms): from 4 s (256 k-points, light settings) to 19 s (64 k-points, spin-polarised) on 4 vCPUs, summing to 30 s.", "r²SCAN relaxation, 3 runs (8 atoms): from 11 s (256 k-points, 11 steps) to 19 s (484 k-points, 10 steps) on 16 vCPUs (Intel Xeon), summing to 44 s.", "r²SCAN single point with band energies (8 atoms, 324 k-points, bands at 162 k-points): 4 s on 16 vCPUs (AMD EPYC).", "Together these used 16 vCPU-minutes."]}}